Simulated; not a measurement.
{"formula": "MgFeCr4O8", "space_group": "Cm", "property": "magnetic ground state among collinear orders", "method": {"name": "r²SCAN+U (U = 2.5 eV on Fe and 1 eV on Cr)", "program": "dft", "known_error": "On oxides and halides with a U in our tests, it told rightly whether a magnet has a net moment or is an antiferromagnet in 158 of 184, missed measured ordered moments by 0.3 μB on average, and gave an order to 10 of 11 that really have none. Its competing phases and elements may have used one too. Put on one zero, their energies agreed within 0.13 meV per atom in nine of ten, but about one magnetic run in fifty ended in another state."}, "notes": ["The moments are spins alone, and a site's is that within a sphere whose radius is about 0.4 of its atom's shortest bond.", "A label such as Cr1 counts that element's sites, in the structure's order.", "In our tests on oxides, the gap in r²SCAN with a U missed measured ones by 0.5 eV on average, and was about as often too wide as too narrow.", "With a U, an order of the d orbitals can distort a crystal far more than it really does."], "caution": "Some of these results are doubtful; see the notes after them.", "values": {"magnetic_order": "ferrimagnetic", "kind_of_order_is_decided_in_this_method": false, "net_moment_μB_per_formula_unit": 2.0, "magnetisation_T": 0.16, "site_moments_μB": {"Fe": -3.31, "Cr1": -2.44, "Cr3": 2.44, "Cr2": 2.44, "O5": -0.03, "O1": -0.03}, "list_of_orders": [{"order": "the ground state's order (spins opposed in half of the Cr–Cr pairs at 2.96 Å, half at 2.98 Å and half at 5.13 Å)", "energy_meV_per_magnetic_atom": -27}, {"order": "spins opposed in 3/4 of the Cr–Cr pairs at 2.96 Å, half at 2.98 Å and half at 5.13 Å", "energy_meV_per_magnetic_atom": -27}, {"order": "spins opposed in 3/4 of the Cr–Cr pairs at 2.96 Å, half at 2.98 Å and 1/4 at 5.13 Å", "energy_meV_per_magnetic_atom": -27}, {"order": "spins opposed in half of the Cr–Cr pairs at 2.96 Å, all at 2.98 Å and 1/4 at 5.13 Å", "energy_meV_per_magnetic_atom": -24}, {"order": "Cr opposed to Fe", "energy_meV_per_magnetic_atom": -23}, {"order": "parallel spins", "energy_meV_per_magnetic_atom": 0}]}, "structure": {"cell": {"a": 10.237, "b": 5.92, "c": 5.873, "beta": 124.46}, "sites": [["Mg", "2a", 0, 0, 0], ["Fe", "2a", 0.2491, 0, 0.7506], ["Cr", "2a", 0.6253, 0, 0.3752], ["Cr", "2a", 0.6247, 0, 0.8755], ["Cr", "4b", 0.3741, 0.2502, 0.3749], ["O", "2a", 0.3888, 0, 0.1626], ["O", "2a", 0.3892, 0, 0.616], ["O", "2a", 0.8613, 0, 0.1341], ["O", "2a", 0.8624, 0, 0.5922], ["O", "4b", 0.1098, 0.2729, 0.611], ["O", "4b", 0.137, 0.2706, 0.1373]], "relaxed_in": "r²SCAN+U (U = 2.5 eV on Fe and 1 eV on Cr)", "starting_structure": "a calculated one from the Materials Project"}, "ground_state": {"method": "r²SCAN+U", "program": "dft", "energy_above_hull_meV_per_atom": 2}, "notes_on_the_results": {"notes": ["By their coarse meshes of k-points, the list's energies can be several meV off.", "The crystal's structure is within 0.1 Å of space group F-43m.", "The crystal's relaxation began in space group F-43m with 14 atoms in the primitive cell, and didn't keep that symmetry.", "The magnetic order is undecided, since the lowest states are too close to rank with confidence. One of them has opposed spins and no net moment, and the values are for another. Spins are opposed in all of the Cr1–Cr2 pairs at 2.94 Å and in all of the Cr1–Cr3 pairs at 2.95 Å.", "This is the lowest state found from 15 collinear starts. The list's distances and energies, per Fe or Cr atom, are from rougher runs with fewer k-points, on the structure relaxed from parallel spins. With the two compared states relaxed and with the full k-points, this state lies 30 meV per Fe or Cr atom below parallel spins. The gap depends on the order: in r²SCAN+U and on the same k-points, another state, with opposed spins and no net moment, has a gap that is 0.25 eV wider. The list leaves out further states, from −23 up.", "This order drops a symmetry axis through the Fe ions, whose partly filled d level can then take a filling of its orbitals that parallel spins may have missed. So its difference from parallel spins may not be a coupling of the spins, and the order is in doubt.", "The electrons with a U may settle in several states, and this is the lowest that a search found in this cell. The orbitals with a U have less symmetry than the starting structure, and the atoms were free to follow. A run that starts from free atoms' orbitals, with high parallel spins, ends instead in a metal. That lies 52 meV per atom above the lowest state that a search of the orbitals finds, with both on a starting guess that a learned potential had relaxed and DFT hadn't."]}}